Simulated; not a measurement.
{"formula": "PtTi2Te6", "space_group": "P-31m", "property": "optical response and colour of a metal", "method": {"name": "r²SCAN+rVV10", "program": "dft", "known_error": "In our tests on 21 metals, its reflectance near 633 nm missed the measured one by 4 percentage points in the median, but by 19 to 28 in copper, TiN and AuAl₂, and in an earlier test by 38 in VN."}, "notes": ["The spectrum is that of independent particles, without local fields or spin–orbit coupling. The free electrons' damping isn't calculated, but taken as 0.1 eV. The transitions between bands are smeared by 0.1 eV, and their lifetimes, which would smooth peaks and dips, are left out.", "A reflectance is a flat surface's at normal incidence, and the colour is that of its mirror reflection in daylight. They and ε are means over polarisations. The film is free-standing and has that mean ε, and the sunlight is AM1.5G. The sphere is far smaller than the wavelength, and a value for a range is a mean over photon energy. The dip is the lowest clear local minimum from 390 to 750 nm, and its place is only rough.", "Local fields would change ε most for light polarised perpendicular to its layers.", "The lowest plasmon is taken as the first energy at which ε₁ rises through zero with an ε₂ under 2, or under 5 if that zero is sharp. The strongest peak of energy loss can lie far higher. Over 8 eV ε₁ often grazes zero, so the plasmon can be many eV wide, and another zero could have counted. Its energy hasn't been tested against measurement."], "structure": {"cell": {"a": 6.568, "c": 6.782}, "sites": [["Pt", "1a", 0, 0, 0], ["Ti", "2c", "1/3", "2/3", 0], ["Te", "6k", 0.3281, 0, 0.2452]], "relaxed_in": "r²SCAN+rVV10", "starting_structure": "a calculated one from the Alexandria database"}, "values": {"unscreened_plasma_energy_of_free_electrons_eV": 1.54, "least_unscreened_plasma_energy_over_polarisations_eV": 0.27, "polarisation_of_plasmon_and_onset": "across c", "lowest_plasmon_eV": 17.54, "interband_onset_eV": null, "reflectance_percent": {"450 nm": 47, "550 nm": 41, "633 nm": 39, "650 nm": 39}, "permittivity_at_633_nm": {"ε1": 8.7, "ε2": 11}, "dip_in_reflectance": {"wavelength_nm": 630, "reflectance_percent": 39}, "interband_ε2": {"0.5 eV": 29, "0.75 eV": 20, "1 eV": 15, "1.25 eV": 16, "1.5 eV": 12, "2 eV": 11, "3 eV": 15, "5 eV": 6.5}, "colour_CIELAB": {"L*": 70, "a*": 1, "b*": -6, "C*": 6}, "sunlight_absorbed_by_an_opaque_piece_percent": 56, "daylight_through_a_10_nm_film_percent": 33, "width_of_hyperbolic_range_eV": 0.0, "absorption_of_a_small_sphere_in_water_um2_per_um3": {"400 to 700 nm": 11, "700 to 1350 nm": 5.2}, "mean_interband_ε2_from_800_to_2500_nm": 17}, "ground_state": {"method": "r²SCAN+rVV10", "program": "dft", "energy_above_hull_meV_per_atom": 78, "magnetic_order": "none"}, "notes_on_the_results": {"notes": ["The free electrons' plasma energy is 1.54 eV (1.9 across c and 0.3 along c). The plasmon is given for light polarised across c, where the crystal conducts best. That polarisation's ε₁ first rises through zero at 0.25 eV, but with an ε₂ of 63 that is too damped to count as a plasmon. The lowest zero that is sharp, or has little loss, is the plasmon at 17.54 eV.", "Up to 8 eV, the mean ε₂ of the transitions between bands has a local peak of 16 at 2.8 eV. For light polarised across c, the ε₂ of the transitions between bands is already over 1 at 0.3 eV, the lowest energy that is looked at, so no onset is given. A clear window, in which it stays under 1 just above the plasmon, is looked for only where the plasmon lies under 5 eV.", "At 633 nm, depending on the polarisation, it reflects 40% across c and 36% along c, a contrast of 4 points.", "The absorption of a small sphere of it in water has no strong, clear peak between 0.5 and 5 eV, but rises to 68 μm² per μm³ by 5 eV. The sphere's plasmon needs ε₁ near −3.5 and a small ε₂.", "From 2.98 eV to 6.27 eV, ε₁ is negative for one polarisation and positive for another, and that is the widest of several such stretches. But to count as hyperbolic it has to be larger in size than ε₂ in both, and no such range is 0.05 eV wide. Within that stretch it comes nearest at 5.28 eV, where ε is −2.1 + 5.4i across c and 1.9 + 6.2i along c."]}, "run_times": {"this_property": ["r²SCAN+rVV10 single point with independent-particle optics (9 atoms, 7×7×7 k-mesh, 155 bands, k·p interpolation between the k-points): 2.9 min on 4 vCPUs (Intel Xeon)."]}}